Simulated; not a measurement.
{"material": "CuGa₂ on 3C-SiC(001)", "family": "contacts to silicon carbide", "design": {"semiconductor": "3C-SiC", "face": "(001)", "contact": "CuGa2"}, "name": "CuGa₂ on 3C-SiC(001)", "semiconductor": "3C-SiC", "semiconductor_face": "(001)", "contact": "CuGa2", "contact_structure": "relaxed from COD 1524302", "contact_space_group": "P4/mmm", "spin": "none, so any magnetic order is left out", "terminating_element": null, "segregated_element": null, "method": "Periodic cells of alternating semiconductor and contact, each with two interfaces and its own orientation of the contact, which takes the strain. The learned potential PET-MAD chose each cell's endings and arrangement. Our DFT code then relaxed all but the semiconductor's middle in r²SCAN (PAW, 480 eV). A barrier joins r²SCAN's Fermi level to the bulk's HSE06 band edges through the electrostatic potential in that middle, with spin–orbit coupling in the valence edge. It and the interface energy are means of the cell's two interfaces. The interface energy is against the bulk semiconductor and the strained contact, whose strain energy is the learned potential's, at the chemical potentials given, which are in the middle of any range that is left free, and against the pure element for any added atoms. That with no reservoir has each cell at the potentials that favour it least, of those that the two crystals allow. A relaxation has settled once its forces are under 0.12 eV/Å and the next step promises under 0.03 eV, or once they are under 0.35 eV/Å and two steps have gained under 0.03 eV.", "check_against_measurements": {"summary": "This method failed its comparison with measurements on such contacts. Against 8 published barriers of cleanly laid or reacted contacts on bare 6H-SiC, it was 0.39 eV off (root mean square), and 0.18 eV too high on average. Seven more, on oxygen-covered 3C-SiC, were 0.71 eV too low. Over all 15, the difference between two contacts was 0.51 eV off, which is worse than the 0.41 eV of predicting none, and had the right sign in only 12 of 23 pairs that differ by 0.2 eV or more. Most compounds, and interface energies, are unchecked. The calculated gaps are 0.11 to 0.14 eV under the measured ones in Hara's thesis (Kyoto University). So these values are this method's, and aren't known to be a real contact's.", "properties": {}}, "notes": ["with one cell, the barrier is that of the arrangement found, and another search could give a different one", "every interface is clean and at 0 K; the search lets the outer 3 to 4 Å of each crystal mix, which for a reactive metal can take up most or all of the contact, as that may be only 11 Å thick", "the search is short and can miss the lowest arrangement, and the barriers have no image lowering or band bending", "the k-mesh is shifted to leave out the zone's centre, so states at a band's very edge aren't sampled; a negative barrier means that the Fermi level lies in the band, and its size is rough", "VASP supplied the band edges' small steps from the k-mesh to the true extrema, and the spin–orbit shift"], "caution": "Some of these results are doubtful; see the notes after them.", "electron_barrier_eV": -0.01, "hole_barrier_eV": 2.23, "hse06_band_gap_eV": 2.22, "interface_energy_J_per_m2": 1.9, "interface_energy_with_no_reservoir_J_per_m2": 2.23, "values_are": "means over the cells", "cells_without_a_result": 0, "barrier_standard_error_eV": 0.27, "barrier_standard_error_is": "from the 0.27 eV by which such a contact's cells usually scatter", "chemical_potentials_against_the_elements_eV": {"Si": -0.36, "C": -0.36, "Cu": -0.12, "Ga": -0.06}, "cells": [{"contact_face": "(001)", "contact_strains_percent": [-2.2, -2.2], "area_angstrom2": 37.9, "formula": "C36Cu12Ga26Si40", "electron_barrier_eV": -0.01, "hole_barrier_eV": 2.23, "interface_energy_J_per_m2": 1.9, "k_mesh": [4, 4, 1], "largest_force_eV_per_angstrom": 0.096, "relaxation_settled": true, "thickest_mixed_layer_angstrom": 0.0, "contact_atoms": 38, "contact_atoms_over_3.6_angstrom_from_the_semiconductors": 30, "structure_from_the_learned_potential": {"lattice_angstrom": [[6.157, 0.0, 0.0], [0.0, 6.157, 0.0], [2.124, 1.518, 36.927]], "species": ["Ga", "Ga", "Ga", "Ga", "Ga", "Cu", "Ga", "Ga", "Ga", "Si", "Si", "Si", "Si", "C", "C", "C", "C", "Si", "Si", "Si", "Si", "C", "C", "C", "C", "Si", "Si", "Si", "Si", "C", "C", "C", "C", "Si", "Si", "Si", "Si", "C", "C", "C", "C", "Si", "Si", "Si", "Si", "C", "C", "C", "C", "Si", "Si", "Si", "Si", "C", "C", "C", "C", "Si", "Si", "Si", "Si", "C", "C", "C", "C", "Si", "Si", "Si", "Si", "C", "C", "C", "C", "Si", "Si", "Si", "Si", "C", "C", "C", "C", "Si", "Si", "Si", "Si", "Ga", "Ga", "Ga", "Cu", "Ga", "Ga", "Ga", "Ga", "Ga", "Cu", "Cu", "Cu", "Cu", "Cu", "Ga", "Ga", "Ga", "Ga", "Ga", "Ga", "Ga", "Ga", "Ga", "Ga", "Cu", "Cu", "Cu", "Cu", "Cu"], "cartesian_positions_angstrom": [[3.124, 1.143, -14.472], [0.625, -0.004, -14.365], [1.904, 3.738, -14.346], [4.364, 4.923, -14.336], [5.627, 2.561, -14.313], [6.121, 4.918, -12.308], [3.066, 1.838, -12.19], [-0.002, 1.34, -12.182], [3.108, 4.363, -12.126], [1.354, 4.651, -10.385], [4.816, 4.618, -10.357], [4.57, 1.518, -10.309], [1.576, 1.55, -10.303], [1.527, 3.108, -9.275], [4.635, 3.081, -9.268], [1.527, 0.004, -9.26], [4.618, 6.141, -9.254], [3.079, 3.098, -8.189], [3.074, 6.147, -8.175], [0.003, 3.08, -8.159], [6.155, 0.008, -8.154], [3.076, 1.546, -7.107], [3.077, 4.619, -7.086], [-0.0, 4.621, -7.08], [0.001, 1.545, -7.078], [4.612, 1.544, -5.991], [1.544, 1.542, -5.989], [4.616, 4.62, -5.987], [1.54, 4.618, -5.985], [1.541, 0.002, -4.905], [1.54, 3.08, -4.903], [4.616, 0.003, -4.906], [4.616, 3.08, -4.904], [3.079, 3.079, -3.81], [3.079, 0.0, -3.81], [6.157, 3.079, -3.81], [6.157, 0.0, -3.81], [3.079, 4.618, -2.721], [3.079, 1.539, -2.721], [6.157, 4.618, -2.721], [6.157, 1.539, -2.721], [4.618, 1.539, -1.633], [4.618, 4.618, -1.633], [1.539, 1.539, -1.633], [1.539, 4.618, -1.633], [4.618, 3.079, -0.544], [4.618, 0.0, -0.544], [1.539, 3.079, -0.544], [1.539, 0.0, -0.544], [0.0, 0.0, 0.544], [0.0, 3.079, 0.544], [3.079, 0.0, 0.544], [3.079, 3.079, 0.544], [0.0, 1.539, 1.633], [0.0, 4.618, 1.633], [3.079, 1.539, 1.633], [3.079, 4.618, 1.633], [1.539, 4.618, 2.721], [1.539, 1.539, 2.721], [4.618, 4.618, 2.721], [4.618, 1.539, 2.721], [1.539, 0.0, 3.81], [1.539, 3.079, 3.81], [4.618, 0.0, 3.81], [4.618, 3.079, 3.81], [3.08, 3.073, 4.896], [3.08, 0.002, 4.897], [6.156, 3.077, 4.892], [6.157, -0.001, 4.893], [3.08, 4.615, 5.984], [6.157, 4.615, 5.987], [6.155, 1.539, 5.991], [3.08, 1.538, 6.012], [1.544, 4.616, 7.062], [4.615, 4.61, 7.067], [1.525, 1.54, 7.083], [4.634, 1.533, 7.095], [1.516, 6.153, 8.163], [1.539, 3.088, 8.169], [4.615, 6.135, 8.176], [4.641, 3.085, 8.183], [3.084, 3.025, 9.216], [3.052, 0.046, 9.216], [6.152, 5.941, 9.264], [0.028, 3.265, 9.288], [5.906, 1.508, 11.021], [2.874, 4.615, 11.084], [3.378, 1.539, 11.1], [0.282, 4.64, 11.225], [4.099, 5.172, 13.212], [0.308, 0.28, 13.238], [5.282, 2.741, 13.236], [1.539, 4.012, 13.274], [2.691, 1.521, 13.382], [4.632, 0.889, 14.952], [2.141, 5.82, 14.967], [5.852, 4.607, 15.058], [3.419, 3.39, 14.953], [0.899, 2.172, 15.018], [0.305, 0.309, 16.67], [3.992, 5.228, 16.664], [1.56, 4.0, 16.68], [5.222, 2.75, 16.689], [2.782, 1.527, 16.626], [0.3, 0.277, 19.156], [4.02, 5.192, 19.16], [1.541, 3.965, 19.17], [5.242, 2.754, 19.197], [2.768, 1.531, 19.126], [4.592, 0.884, 20.807], [2.16, 5.836, 20.766], [5.882, 4.605, 20.88], [3.375, 3.385, 20.876], [0.949, 2.116, 20.856]]}, "structure_relaxed_in_r2scan": {"lattice_angstrom": [[6.157, 0.0, 0.0], [0.0, 6.157, 0.0], [2.081, 1.485, 37.01]], "species": ["Ga", "Ga", "Ga", "Ga", "Ga", "Cu", "Ga", "Ga", "Ga", "Si", "Si", "Si", "Si", "C", "C", "C", "C", "Si", "Si", "Si", "Si", "C", "C", "C", "C", "Si", "Si", "Si", "Si", "C", "C", "C", "C", "Si", "Si", "Si", "Si", "C", "C", "C", "C", "Si", "Si", "Si", "Si", "C", "C", "C", "C", "Si", "Si", "Si", "Si", "C", "C", "C", "C", "Si", "Si", "Si", "Si", "C", "C", "C", "C", "Si", "Si", "Si", "Si", "C", "C", "C", "C", "Si", "Si", "Si", "Si", "C", "C", "C", "C", "Si", "Si", "Si", "Si", "Ga", "Ga", "Ga", "Cu", "Ga", "Ga", "Ga", "Ga", "Ga", "Cu", "Cu", "Cu", "Cu", "Cu", "Ga", "Ga", "Ga", "Ga", "Ga", "Ga", "Ga", "Ga", "Ga", "Ga", "Cu", "Cu", "Cu", "Cu", "Cu"], "cartesian_positions_angstrom": [[3.127, 1.218, -14.552], [0.621, 0.021, -14.406], [1.929, 3.819, -14.412], [4.347, 4.999, -14.368], [5.656, 2.674, -14.297], [6.117, 4.846, -12.328], [3.106, 1.864, -12.23], [-0.034, 1.286, -12.252], [3.102, 4.381, -12.133], [1.373, 4.635, -10.411], [4.785, 4.614, -10.384], [4.585, 1.509, -10.307], [1.564, 1.539, -10.333], [1.522, 3.092, -9.278], [4.635, 3.073, -9.268], [1.524, -0.006, -9.27], [4.624, 6.132, -9.249], [3.075, 3.089, -8.194], [3.072, 6.14, -8.182], [0.002, 3.067, -8.162], [6.158, 0.001, -8.157], [3.075, 1.538, -7.098], [3.074, 4.613, -7.083], [0.001, 4.613, -7.076], [0.001, 1.536, -7.067], [4.612, 1.539, -5.993], [1.543, 1.537, -5.99], [4.615, 4.615, -5.991], [1.54, 4.614, -5.988], [1.541, -0.002, -4.899], [1.541, 3.076, -4.897], [4.615, -0.001, -4.901], [4.616, 3.077, -4.899], [3.079, 3.079, -3.81], [3.079, 0.0, -3.81], [6.157, 3.079, -3.81], [6.157, 0.0, -3.81], [3.079, 4.618, -2.721], [3.079, 1.539, -2.721], [6.157, 4.618, -2.721], [6.157, 1.539, -2.721], [4.618, 1.539, -1.633], [4.618, 4.618, -1.633], [1.539, 1.539, -1.633], [1.539, 4.618, -1.633], [4.618, 3.079, -0.544], [4.618, 0.0, -0.544], [1.539, 3.079, -0.544], [1.539, 0.0, -0.544], [0.0, 0.0, 0.544], [0.0, 3.079, 0.544], [3.079, 0.0, 0.544], [3.079, 3.079, 0.544], [0.0, 1.539, 1.633], [0.0, 4.618, 1.633], [3.079, 1.539, 1.633], [3.079, 4.618, 1.633], [1.539, 4.618, 2.721], [1.539, 1.539, 2.721], [4.618, 4.618, 2.721], [4.618, 1.539, 2.721], [1.539, 0.0, 3.81], [1.539, 3.079, 3.81], [4.618, 0.0, 3.81], [4.618, 3.079, 3.81], [3.079, 3.069, 4.899], [3.079, -0.0, 4.9], [6.156, 3.074, 4.898], [6.157, -0.002, 4.899], [3.078, 4.61, 5.972], [6.155, 4.612, 5.983], [6.156, 1.536, 5.99], [3.08, 1.534, 6.003], [1.545, 4.609, 7.061], [4.609, 4.605, 7.064], [1.527, 1.534, 7.089], [4.63, 1.531, 7.099], [1.522, 6.14, 8.157], [1.54, 3.083, 8.169], [4.616, 6.126, 8.169], [4.634, 3.081, 8.18], [3.081, 3.065, 9.233], [3.059, 0.003, 9.213], [6.158, 5.957, 9.286], [0.023, 3.228, 9.304], [5.929, 1.488, 11.021], [2.843, 4.64, 11.168], [3.405, 1.508, 11.123], [0.228, 4.602, 11.22], [4.196, 5.174, 13.207], [0.351, 0.331, 13.253], [5.299, 2.756, 13.278], [1.508, 4.033, 13.304], [2.748, 1.54, 13.438], [4.663, 0.888, 14.97], [2.123, 5.84, 14.992], [5.857, 4.631, 15.124], [3.443, 3.44, 14.968], [0.919, 2.196, 15.058], [0.301, 0.337, 16.695], [4.002, 5.255, 16.683], [1.557, 4.032, 16.706], [5.248, 2.789, 16.743], [2.825, 1.552, 16.62], [0.285, 0.278, 19.17], [4.004, 5.221, 19.196], [1.532, 3.969, 19.201], [5.212, 2.795, 19.264], [2.754, 1.543, 19.146], [4.583, 0.915, 20.815], [2.148, 5.859, 20.776], [5.909, 4.626, 20.925], [3.308, 3.429, 20.928], [0.931, 2.104, 20.886]]}}], "notes_on_the_results": {"notes": ["at electron barriers under 0.02 eV the Fermi level is inside r²SCAN's own conduction band, whose electrons may hold the barrier up", "the search could add or remove atoms at the chemical potentials given, as if from a reservoir, and the interface energy includes what that gained; had the two crystals been their only source, with pure elements left over, the same cells would give 2.23 J/m², or less if those elements reacted in turn"]}, "run_times": ["structure search with the learned potential PET-MAD (114 atoms): 810 s on 16 vCPUs (AMD EPYC).", "r²SCAN relaxation in our DFT code (114 atoms): 82 s on 16 vCPUs (AMD EPYC).", "r²SCAN single point in our DFT code (114 atoms): 290 s on 16 vCPUs (Intel Xeon)."]}